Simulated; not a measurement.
{"formula": "Cs2Mg(H2P2O7)2·2H2O", "space_group": "P-1", "property": "electronic permittivity and Born charges", "method": {"name": "HSE06 perturbation theory, with the ions held, on the structure from r²SCAN", "program": "dft", "known_error": "In our tests of HSE06 on 19 crystals without moments, the electronic permittivity was typically 2% from the measured one, and at worst 35% too low, but no tested crystal was molecular or hydrogen-bonded."}, "notes": ["The indices and the reflectance, at normal incidence, hold well below the gap and above the vibrations, and the polarisability is by Clausius and Mossotti's relation. A single permittivity is a mean over directions, and the single index and the reflectance follow from the mean electronic permittivity. The principal indices are listed lowest first, and the birefringence is their spread.", "Tensors have x along a and y in the plane of a and b, and a Born tensor is that of the atom at its site's listed position, with a row for each direction of the field. An element's sites are numbered in the structure's order.", "The structure's stability wasn't tested in HSE06.", "The remaining notes are on the crystal's structure and ground state.", "The gap in r²SCAN is typically 20 to 30% too narrow, by our tests."], "values": {"electronic_permittivity": 2.27, "refractive_index": 1.51, "principal_refractive_indices": [1.491, 1.502, 1.526], "birefringence": 0.036, "reflectance_below_the_gap": 0.041, "electronic_polarisability_Å3_per_formula_unit": 27.6, "electronic_permittivity_tensor": [[2.31, 0.01, 0.03], [0.01, 2.23, -0.01], [0.03, -0.01, 2.26]], "born_charges_e": [{"site": "Cs", "mean": 1.34, "tensor": [[1.37, -0.06, 0.02], [-0.07, 1.34, 0.01], [0.03, -0.02, 1.32]]}, {"site": "Mg", "mean": 2.17, "tensor": [[1.97, 0.07, 0.05], [0, 2.4, 0.26], [0.07, 0.16, 2.13]]}, {"site": "H1", "mean": 0.61, "tensor": [[0.4, 0.02, 0.15], [0, 0.34, 0.11], [0.1, 0.16, 1.09]]}, {"site": "H2", "mean": 0.59, "tensor": [[0.54, 0.25, 0.07], [0.3, 0.9, 0.19], [0.06, 0.15, 0.33]]}, {"site": "H3", "mean": 0.82, "tensor": [[0.41, -0.08, 0.29], [-0.21, 0.46, -0.63], [0.37, -0.24, 1.6]]}, {"site": "H4", "mean": 0.9, "tensor": [[1.97, 0.56, -0.01], [0.32, 0.42, 0.01], [-0.04, -0.02, 0.31]]}, {"site": "P1", "mean": 3.31, "tensor": [[3.74, -0.25, 0.09], [0.03, 3.11, 0.06], [0.24, -0.26, 3.07]]}, {"site": "P2", "mean": 3.32, "tensor": [[3.54, -0.09, -0.01], [-0.05, 3.39, -0.23], [-0.21, -0.11, 3.04]]}, {"site": "O1", "mean": -1.12, "tensor": [[-0.99, -0.14, -0.12], [-0.13, -1.17, -0.09], [-0.1, -0.1, -1.2]]}, {"site": "O2", "mean": -1.69, "tensor": [[-2.94, 0.34, -0.07], [0.3, -0.93, 0], [-0.06, 0, -1.21]]}, {"site": "O3", "mean": -1.51, "tensor": [[-1.34, -0.02, -0.11], [-0.12, -1.67, -0.51], [-0.17, -0.37, -1.52]]}, {"site": "O4", "mean": -1.63, "tensor": [[-2.08, -0.05, -0.6], [-0.02, -1.03, 0.08], [-0.47, 0.12, -1.78]]}, {"site": "O5", "mean": -1.43, "tensor": [[-1.03, -0.21, -0.06], [-0.16, -1.64, 0.66], [-0.11, 0.57, -1.62]]}, {"site": "O6", "mean": -1.62, "tensor": [[-1.15, 0.04, -0.19], [-0.03, -2.05, 0.61], [-0.12, 0.46, -1.66]]}, {"site": "O7", "mean": -1.47, "tensor": [[-1.28, -0.09, -0.05], [-0.02, -1.81, -0.44], [0, -0.45, -1.34]]}, {"site": "O8", "mean": -1.5, "tensor": [[-2.14, -0.25, 0.56], [-0.16, -0.86, 0.07], [0.44, 0.03, -1.49]]}]}, "structure": {"cell": {"a": 7.057, "b": 7.459, "c": 7.98, "alpha": 83.64, "beta": 68.87, "gamma": 87.53}, "sites": [["Cs", "2i", 0.4099, 0.795, 0.2207], ["Mg", "1a", 0, 0, 0], ["H", "2i", 0.1164, 0.1952, 0.6553], ["H", "2i", 0.1271, 0.3226, 0.7971], ["H", "2i", 0.2224, 0.471, 0.0489], ["H", "2i", 0.3995, 0.2498, 0.4041], ["P", "2i", 0.1277, 0.2457, 0.2612], ["P", "2i", 0.2732, 0.6958, 0.7532], ["O", "2i", 0.0797, 0.2054, 0.784], ["O", "2i", 0.1136, 0.7233, 0.6482], ["O", "2i", 0.1665, 0.1219, 0.1162], ["O", "2i", 0.1977, 0.1819, 0.4144], ["O", "2i", 0.2228, 0.4356, 0.1764], ["O", "2i", 0.2374, 0.5095, 0.854], ["O", "2i", 0.2557, 0.8487, 0.8651], ["O", "2i", 0.473, 0.7031, 0.5839]], "relaxed_in": "r²SCAN", "starting_structure": "a measured one from the Crystallography Open Database"}, "ground_state": {"method": "r²SCAN", "program": "dft", "energy_above_hull_meV_per_atom": 0, "magnetic_order": "none"}, "run_times": {"this_property": ["HSE06 single point (31 atoms, 8 k-points): 12 s on 16 vCPUs (AMD EPYC).", "HSE06 DFPT permittivity and Born charges with their ground state (31 atoms, 8 k-points, further k-points of its own for the field's response): 3.4 min on 16 vCPUs (Intel Xeon).", "Together these used 58 vCPU-minutes."]}}